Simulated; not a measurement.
{"formula": "SmCuO2", "space_group": "R-3m", "property": "orbital make-up of the electronic states", "method": {"name": "r²SCAN, with Löwdin's projections of the states", "program": "our DFT code", "known_error": "In our tests on 61 crystals, our DFT code and VASP agreed within 0.05 eV on a centre and 1 point on a share nine times in ten, but another choice of orbitals often changes a share by 10 to 60% of itself, and typically moves a centre by 0.1 eV, or by 0.3 for an early metal's d and 0.7 for a metal's p."}, "notes": ["Our DFT code projects the states on free atoms' orbitals, made orthogonal by Löwdin's method, and our own script averages over energy, so counts and shares are approximate.", "A shell's centre is the mean energy of the middle 80% of its filled states, over all its element's atoms, and its marks are the means around their 10% and 90% points. Its count includes its share of the bonds, so a formally empty shell has one too.", "What a shell has below the lowest energy that is counted, as in the 2s bands of N, O and F, is left out, so its count can be short.", "Energies are from the valence-band top, and states are counted down to −12 eV. A shell may have gaps between its marks, so its centre is a mean and needn't be a level. Weight in a distant band can pull a mark far out, and the centre too.", "The shares of the highest filled and the lowest empty state are means over any states that are degenerate with them. Those within 0.3 eV can differ, since a flatter band nearby can outweigh that state.", "The rest of the states lies in shells that aren't named, such as most elements' outer s, or in no orbital, as between the atoms. Most metals' empty p shells aren't projected on, so their neighbours' counts and shares take in part of that weight.", "The d shell of Sm is wide enough to take in part of the neighbours' states, so its weight in the filled states can be too high.", "The remaining notes are on the crystal's structure and ground state.", "Sm is calculated as trivalent, with its 4f electrons held in the core, so their moment and levels are left out. Its PAW file is pslibrary's, regenerated with an added f projector that was set by agreement with VASP.", "r²SCAN binds monovalent Cu in oxides too weakly against divalent Cu and the metal, by about 0.1 eV for each Cu atom in our test against measurement. So it makes Cu₂O unstable against CuO and Cu, though the real one is stable. Sm's empty 4f level may really lie below the conduction band, and narrow the gap.", "r²SCAN puts Cu's and Ag's filled d levels too high, so such a compound's gap is typically 0.8 to 1.5 eV too narrow, and can close."], "structure": {"cell": {"a": 3.664, "c": 17.006}, "sites": [["Sm", "3a", 0, 0, 0], ["Cu", "3b", 0, 0, 0.5], ["O", "6c", 0, 0, 0.3941]], "relaxed_in": "r²SCAN", "starting_structure": "a measured one from the Crystallography Open Database"}, "values": {"filled_shells": {"Sm 5d": {"electrons_per_atom": 1.3, "centre_eV": -3.57, "lower_mark_eV": -5.1, "upper_mark_eV": -0.7}, "Cu 3d": {"electrons_per_atom": 9.6, "centre_eV": -0.99, "lower_mark_eV": -3.4, "upper_mark_eV": -0.2}, "O 2p": {"electrons_per_atom": 5.0, "centre_eV": -3.43, "lower_mark_eV": -4.9, "upper_mark_eV": -1.2}}, "shares_within_0.3_eV_of_the_valence_band_top_percent": {"Cu 3d": 67, "O 2p": 24, "Sm 5d": 2, "the rest": 7}, "shares_within_0.3_eV_of_the_conduction_band_bottom_percent": {"Sm 5d": 54, "O 2p": 9, "Cu 3d": 2, "the rest": 35}, "shares_of_the_highest_filled_state_percent": {"Cu 3d": 61, "O 2p": 37, "the rest": 1}, "shares_of_the_lowest_empty_state_percent": {"Sm 5d": 58, "O 2p": 9, "the rest": 33}}, "ground_state": {"method": "r²SCAN", "program": "our DFT code", "energy_above_hull_meV_per_atom": 35, "magnetic_order_without_4f_moments": "none"}, "run_times": {"this_property": ["Our DFT code, r²SCAN single point with density of states (4 atoms, 8×8×8 k-mesh, 18×18×18 k-mesh for the density of states): 24 s on 4 vCPUs (AMD EPYC)."]}}